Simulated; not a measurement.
{"step": "CoH(PF3)4* → CoH(PF3)3* + PF3*", "covered_by": "I*, 7 in the cell, or 4.7 a nm²", "face": "CoSi₂(111)", "about": "Part of a network of reactions for the thermal atomic layer deposition of CoSi2 on itself. The slab was cut from the crystal at rev-vdW-DF2's lattice (a = 5.349 Å), and is 10.7 Å thick, with its lowest 50% of atoms held and Si outermost. In rev-vdW-DF2 it had the lowest surface energy of 18 endings of 9 low-index faces that aren't polar, each in its smallest cell, at chemical potentials midway between those of the film's equilibria with its two neighbouring solids. In rev-vdW-DF2's tests of this slab with Cl, CO and an adatom, a finer k-mesh than the energies' moved an energy of adsorption by up to 0.02 eV (1.6%), a wider cell (where the site was the same) by 0.01 eV (1.2%), and more held layers by 0.09 eV (7.5%), where the percentages are of those energies' mean size.", "method": "Plane-wave PAW DFT in our DFT code. rev-vdW-DF2 made the structures and vibrations, from starts that learned potentials proposed, and r²SCAN+rVV10, optB88-vdW and RPBE are single points on those structures. optB88-vdW is close kin to rev-vdW-DF2, so their agreement shows little. RPBE has no dispersion, so it binds large fragments too weakly, to the slab and to each other. A star marks what is adsorbed. Energies are electronic, with no zero-point energy unless they say so. PET-MAD ran with D3 dispersion. The slab is Co48Si96, with its lowest 72 atoms held, in a cell of 1.49 nm² by 32.5 Å, with a dipole correction. Its k-mesh is 2×2 shifted for structures and 3×3 shifted for energies, which are extrapolated from a Gaussian smearing of 0.2 eV. Each energy had a search for lower electronic states. rev-vdW-DF2's also tested for a magnet, and the other methods have spin only where it found one. In a bond or a structure the slab's atoms are marked (s) and the layer's (l), and z is from the slab's highest atom under the layer alone. Atoms count as bonded within 1.22 times the sum of their covalent radii plus 0.1 Å, and hollows of different stacking aren't told apart. Wavenumbers are with the slab held still, so by the reduced mass the stretch of a bond to one of its atoms is too low, by up to about half where that atom is much the lighter. The layer is held still too, so the stretch of a heavy atom's bond to one of its light atoms can be several times too low. The layer's copies are spectators, and whatever the equation names is added to them. Every structure has that same count, which stay whole on the slab but are arranged anew, and its energy is taken against the layer alone, as its own search arranged it, which needn't be the lowest way. What is added can squeeze the spectators into the rest of a small cell, which can cost more than on a wide face at this coverage. Only a metal atom that is added, bare or in a complex, may bond to spectators, and not if one of its ligands is their like. Any other bond to one counts as another species, and so as another step. Whether such a layer would form, or last at a process's temperature, isn't tested here. Each reactant and product is at its lowest found, in a cell of its own with the whole layer. But CoH(PF3)4* was sought by landing the free molecule, so a lower form may lie behind a barrier. A path may pass through such a form, and the values still count from the given one.", "the_layer_alone_in_rev-vdW-DF2": {"copies_by_their_bonds": {"I to 1 Co and 1 Si": 7}}, "search": "The learned potential PET-MAD began 18 scans and 40 guesses with the bonds half made, tried tops in 96 further arrangements of the spectators, and refined the lowest. DFT tried 2 of its lowest paths, and a lower one may exist. Moves between sites, of the spectators too, are taken to be faster than the step.", "known_errors": ["Against 15 barriers of small molecules on Ru, Rh, Ir and NiAl, derived from measurements (three are those of functionals that match molecular beams, one of them RPBE), the mean absolute error was 0.41 eV (46% of the mean size) in rev-vdW-DF2, 0.50 (55%) in r²SCAN+rVV10, 0.35 (39%) in optB88-vdW and 0.16 (18%) in RPBE. On average rev-vdW-DF2 put the 7 from the gas 0.56 eV (77%) too low, the 5 splittings on the surface 0.29 eV (31%) too low and the 3 recombinations 0.28 eV (22%) too high. In rev-vdW-DF2, 29 differences between them of over 0.2 eV (0.87 on average) were 58% off, and 86% had the right sign. So rev-vdW-DF2 missed our pass mark (0.2 eV and 25%, with differences under 50% off and 85% right in sign). RPBE met it. Trends between faces are barely tested. No measured case had a halogen, a precursor or a large ligand, or was on Mo or a silicide.", "In all 26 whole reactions that were checked against tabulated enthalpies (of metal halides, carbonyls and RuO₄), all four methods put the way from the gaseous precursor to the film too far uphill, by a mean 1.6 to 1.9 eV a molecule (47% to 57% of the mean size). Their spread doesn't show this error, and how it's shared among the steps is unknown.", "That check is of clean faces. Among spectators only two values were checked, water's binding among O on Ru and CO's barrier to burning among O on Rh (with 0.44 of a layer, against the measured 0.5), and the mean absolute error was 0.18 eV (20% of the mean size) in rev-vdW-DF2, 0.33 (37%) in r²SCAN+rVV10, 0.18 (21%) in optB88-vdW and 0.27 (30%) in RPBE. These are too few for a pass.", "A lower arrangement may exist. A fragment that is no step's reactant has seldom had such a start.", "Of 161 random states and tops on covered faces, a search twice as long from another seed found one lower by over 0.1 eV for 29 (18%), by 1.12 eV at most, and only a higher one for 25. It found one for 1 of the 2 that had none.", "In 14 random cases with no spin in the narrower cells, VASP's r²SCAN+rVV10 gave the saddles' heights over their two ends within 0.008 eV of this program's on average (1.0% of their mean size), and 0.04 eV at worst."], "outcome": "On the lowest proposed path DFT couldn't converge this step's saddle, so the barrier is only an estimate, which may be too high or too low. The top is no stationary point: DFT relaxed it with its reacting coordinates held where PET-MAD's path was highest, and with springs on any other bond within the adsorbate that was about to part. Its distances from the slab were held too, as a first relaxation slid away from that point or was otherwise unsound. ", "top_above_the_reactants_eV": {"clean": {"rev-vdW-DF2": 1.64, "r²SCAN+rVV10": 1.9, "optB88-vdW": 1.55, "RPBE": 1.81}}, "top_above_the_free_molecule_eV": {"clean": {"rev-vdW-DF2": 1.09, "r²SCAN+rVV10": 1.29, "optB88-vdW": 0.8, "RPBE": 2.07}}, "in_rev-vdW-DF2": {"apart": {"CoH(PF3)4*": "it lies clear of the slab"}, "at_the_top": {"bonds_to_the_slab_Å": "none, and the nearest contact is 3.74 Å", "own_bonds_Å": {"Co1–P3": 2.04, "F2–P3": 1.58, "P3–F4": 1.57, "P3–F5": 1.57, "Co1–P7": 2.07, "F6–P7": 1.57, "P7–F8": 1.57, "P7–F9": 1.58, "Co1–P11": 2.05, "F10–P11": 1.57, "P11–F12": 1.57, "P11–F13": 1.58, "F14–P15": 1.59, "P15–F16": 1.6, "P15–F17": 1.59, "Co1–H18": 1.51}, "bader_charge_e": -0.11, "bader_charges_e": {"Co1": 0.13, "F2": -0.8, "P3": 2.4, "F4": -0.79, "F5": -0.79, "F6": -0.79, "P7": 2.36, "F8": -0.79, "F9": -0.79, "F10": -0.81, "P11": 2.38, "F12": -0.79, "F13": -0.8, "F14": -0.81, "P15": 2.34, "F16": -0.8, "F17": -0.8}, "work_function_eV": {"the_layer_alone": 4.49, "with_it": 4.86}, "wavenumbers_cm-1": "57i 16i 14i 10i 7i 14 17 25 32 40 41 44 50 56 64 73 76 80 163 170 179 208 213 217 268 309 328 334 337 341 344 357 359 388 391 447 485 496 512 549 690 769 780 800 806 811 824 828 837 841 847 856 893 1925", "to_the_nearest_spectators_Å": ["F10–I(l) 3.33", "F14–I(l) 3.38", "F14–I(l) 3.44"]}}, "notes": ["In RPBE the reactant lies above the free molecule at this structure, so barriers and rates from that state mean little there."], "run_times": ["a search for a fragment's layers with the learned potential PET-MAD (158 atoms): 3,680 s on 16 vCPUs (AMD EPYC).", "anneals by molecular dynamics, and relaxations with a learned potential, and not DFT (151 atoms): 76 s on one shared H100.", "relaxations with a learned potential, and not DFT (151 atoms): 1 s on one shared H100.", "rev-vdW-DF2 relaxation of a slab in our DFT code, 4 runs (151 atoms): 93 to 141 s each on 16 vCPUs (AMD EPYC).", "rev-vdW-DF2 single point on a slab in our DFT code, with a search for lower electronic states, 3 runs (151 atoms): 92 to 1,380 s each on 16 vCPUs (Intel Xeon).", "a search for a fragment's poses with the learned potential PET-MAD (162 atoms): 2,260 s on 16 vCPUs (Intel Xeon).", "a search for a step's saddles with the learned potential PET-MAD, 2 runs (162 to 169 atoms): 4,463 to 5,506 s each on 16 vCPUs (AMD EPYC, Intel Xeon).", "a search for a fragment's poses among spectators with the learned potential PET-MAD (169 atoms): 868 s on 16 vCPUs (AMD EPYC).", "rev-vdW-DF2 search for a saddle and its ends in our DFT code, with the learned potential PET-MAD choosing the steps, 2 runs (169 atoms): 6,323 to 9,928 s each on 16 vCPUs (AMD EPYC, Intel Xeon).", "r²SCAN+rVV10 single point on a slab in our DFT code, with a search for lower electronic states, 2 runs (151 to 169 atoms): 357 to 672 s each on 16 vCPUs (AMD EPYC, Intel Xeon).", "optB88-vdW single point on a slab in our DFT code, with a search for lower electronic states, 2 runs (151 to 169 atoms): 97 to 247 s each on 16 vCPUs (AMD EPYC, Intel Xeon).", "RPBE single point on a slab in our DFT code, with a search for lower electronic states, 2 runs (151 to 169 atoms): 146 to 164 s each on 16 vCPUs (Intel Xeon).", "rev-vdW-DF2 relaxation of a held top in our DFT code, with the learned potential PET-MAD choosing the steps, 2 runs (169 atoms): 428 to 974 s each on 16 vCPUs (Intel Xeon).", "a run of our DFT code that needed more memory (169 atoms): 1,027 s on 16 vCPUs (Intel Xeon).", "rev-vdW-DF2 single point on a slab in our DFT code, with a search for lower electronic states (169 atoms): 936 s on 32 vCPUs (Intel Xeon).", "rev-vdW-DF2 force constants of an adsorbate by finite differences in our DFT code, 3 runs (169 atoms): 1,401 to 4,865 s each on 16 vCPUs (AMD EPYC, Intel Xeon)."]}